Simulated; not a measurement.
{"formula": "LiLaHf2N4", "space_group": "Cmcm", "property": "relaxed structure and formation energy", "method": {"name": "r²SCAN", "program": "dft", "known_error": "On compounds other than oxides and halides in our tests, it missed measured formation enthalpies by 0.06 eV per atom and volumes by 1.6% on average. Its competing phases and elements may have used any of our builds. Put on one zero, their energies agreed within 0.13 meV per atom in nine of ten, but about one magnetic run in fifty ended in another state."}, "notes": ["A learned potential took the relaxation's first steps, and DFT finished it. No distortion of lower symmetry was looked for, except any that an order of spins or orbitals brings, so the crystal may be unstable against one.", "The values with spin–orbit coupling rest on a further run, with no atom moved. All the others leave it out.", "The hull is built from a list of measured and predicted phases of these elements, in the same method. Most of those were relaxed by a learned potential and then loosely by DFT, which in a few left the potential's cell as it was.", "In our tests the cohesive energies of 22 transition metals missed by 0.4 eV per atom on average, and a compound carries its elements' errors in proportion.", "A label such as N1 counts that element's sites, in the structure's order.", "The formation energy is relative to bcc Li, double hcp La, hcp Hf and N₂ molecules.", "Our list of phases has no other structure of this formula, so none was compared."], "caution": "Some of these results are doubtful; see the notes after them.", "structure": {"cell": {"a": 3.291, "b": 10.812, "c": 11.068}, "sites": [["Li", "4c", 0, 0.1635, 0.25], ["La", "4c", 0, 0.8961, 0.25], ["Hf", "8f", 0, 0.3653, 0.5572], ["N", "4a", 0, 0, 0], ["N", "4c", 0, 0.5665, 0.25], ["N", "8f", 0, 0.261, 0.1078]], "relaxed_in": "r²SCAN", "before_relaxation": {"source": "a calculated one from the Alexandria database", "space_group": "Cmcm", "cell": {"a": 3.3, "b": 10.84, "c": 11.104}, "sites": [["Li", "4c", 0, 0.1626, 0.25], ["La", "4c", 0, 0.8959, 0.25], ["Hf", "8f", 0, 0.3654, 0.5569], ["N", "4a", 0, 0, 0], ["N", "4c", 0, 0.5648, 0.25], ["N", "8f", 0, 0.2611, 0.1078]]}}, "values": {"formation_energy_eV_per_atom": -1.741, "energy_above_hull_meV_per_atom": 0, "cohesive_energy_eV_per_atom": 6.41, "band_gap_eV": 0.4, "gap_is_direct": false, "least_direct_gap_eV": 0.7, "density_g_per_cm3": 9.43, "volume_Å3_per_atom": 12.31, "magnetic_order": "none", "formation_energy_with_spin_orbit_eV_per_atom": -1.739, "band_gap_with_spin_orbit_eV": 0.39, "least_direct_gap_with_spin_orbit_eV": 0.7, "dimensions_of_bonding": 3, "is_polar": false, "nearest_neighbours_Å": {"Li–N": 1.89, "Hf–N": 2.15, "La–N": 2.47}, "neighbours": {"Li": "4 N (2 at 1.89 and 2 at 1.95 Å) [LiN₄ tetrahedron, angles 107 to 115°]", "La": "8 N (2 at 2.47, 4 at 2.71 and 2 at 2.99 Å), 3 Li (1 at 2.89 and 2 at 3.01 Å), 2 La at 3.29 Å and 10 Hf (2 at 3.54, 4 at 3.73 and 4 at 3.79 Å) [1 more N at 3.56 Å]", "Hf": "6 N at 2.15 to 2.29 Å, 2 Li at 2.71 Å, 5 Hf (1 at 3.18, 2 at 3.24 and 2 at 3.29 Å) and 5 La (1 at 3.54, 2 at 3.73 and 2 at 3.79 Å) [HfN₆ octahedron, angles 84 to 96°]", "N1": "4 Hf at 2.29 Å and 2 La at 2.99 Å", "N2": "2 Li at 1.95 Å (115° apart), 2 Hf at 2.26 Å and 2 La at 2.47 Å", "N3": "1 Li at 1.89 Å, 3 Hf (1 at 2.15 and 2 at 2.21 Å) and 2 La at 2.71 Å"}, "shortest_distances_of_other_pairs_Å": {"Li–Li": 3.29}, "lowest_mixture_of_other_formulas": [{"formula": "LiHf2N3", "space_group": "Immm", "share_of_atoms": 0.75, "formation_energy_eV_per_atom": -1.78, "structure_is_by_analogy": true}, {"formula": "LaN", "space_group": "I4mm", "share_of_atoms": 0.25, "formation_energy_eV_per_atom": -1.531, "structure_is_from": "our own calculations"}], "energy_above_that_mixture_meV_per_atom": -23}, "notes_on_the_results": {"notes": ["With a gap as narrow as this crystal's, r²SCAN can put the wrong valley lowest, as it does in Ge.", "Through its 4 N, Li shares edges with 3 La and 4 Hf, and corners with 2 Li (Li–N–Li 115°), 2 La and 2 Hf. Through its 8 N, La shares faces with 2 La, edges with 3 Li and 10 Hf, and corners with 2 Li, 2 La and 4 Hf. Through its 6 N, Hf shares edges with 2 Li, 5 La and 5 Hf, and corners with 1 Li, 2 La and 3 Hf (Hf–N–Hf 142 to 180°).", "The LaN in the mixture lies 12 meV per atom below a measured form, which is in space group Fm-3m (COD 1537959).", "The relaxed crystal is itself among the listed phases, one from Alexandria.", "No moments survive from a start with parallel spins.", "The band gap is indirect, from Γ to the zone-boundary point k = (0, 1, 0). The least direct gap lies at a point near k = (0, 0.83, 0). Here k is in the reciprocal axes of the conventional cell.", "In r²SCAN, a gap as narrow as this crystal's is often half the real one, or less."]}, "run_times": {"relaxation_and_ground_state": ["The learned potential PET-MAD, first guess at the structure, which DFT may not use (16 atoms): 16 s on 4 vCPUs (AMD EPYC).", "r²SCAN single point, 5 runs (16 atoms): from 15 s (80 k-points) to 34 s (48 k-points, spin-polarised) on 4 vCPUs (Intel Xeon), summing to 2.0 min.", "r²SCAN relaxation (16 atoms, 96 k-points, 7 steps): 9 s on 16 vCPUs (AMD EPYC).", "r²SCAN single point with band energies (16 atoms, 180 k-points, bands at 124 k-points): 14 s on 16 vCPUs (AMD EPYC).", "r²SCAN single point with band energies (16 atoms, 180 k-points, bands at 15 k-points): 29 s on 4 vCPUs (Intel Xeon).", "r²SCAN+SOC single point with band energies (16 atoms, 80 k-points, bands at 11 k-points): 13 s on 16 vCPUs (AMD EPYC).", "Together these used 21 vCPU-minutes."]}}